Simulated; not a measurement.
{"formula": "Cs2CeI2Br4", "space_group": "I4/mmm", "property": "lattice thermal conductivity", "of": {"temperature_K": 600}, "method": {"name": "the phonons' Boltzmann equation with three-phonon, four-phonon and isotope scattering, and wave-like tunnelling between branches, on forces from r²SCAN+rVV10", "program": "The DFT code, phono3py 4.13 and FourPhonon 1.3, with our own scripts for the force constants", "known_error": "In our tests near 300 K, some in PBEsol, crystals that were too anharmonic for this method or had imaginary modes came out at 0.3 to 4 times the measured value."}, "notes": ["I and Br are ordered here on sites with like surroundings, over which a real sample may mix them at random. The conductivity is the ordered model's. Scattering by disorder is left out, so the disordered alloy's may be several times lower, above all where it mixes unlike masses.", "Wavevectors q are in the reciprocal axes of the conventional cell.", "The values leave out spin–orbit coupling.", "The remaining notes are on the crystal's structure and ground state.", "r²SCAN leaves the 4f electron of trivalent Ce at the Fermi level, which can make an insulator a metal. A partly filled 4f shell has several states in r²SCAN, and a calculation can end in one that is up to 0.1 eV per atom above the lowest.", "With spin–orbit coupling a gap in r²SCAN+rVV10 is usually too narrow, so it needn't be nearer the real one than the gap without."], "caution": "Some of these results are doubtful; see the notes after them.", "structure": {"cell": {"a": 7.985, "c": 11.313}, "sites": [["Cs", "4d", 0, 0.5, 0.25], ["Ce", "2a", 0, 0, 0], ["I", "4e", 0, 0, 0.2661], ["Br", "8h", 0.2455, 0.2455, 0]], "relaxed_in": "r²SCAN+rVV10", "starting_structure": "a calculated one from the Alexandria database"}, "values": {"conductivity_W_per_m_K": null}, "ground_state": {"method": "r²SCAN+rVV10", "program": "dft", "energy_above_hull_meV_per_atom": 16, "magnetic_order": "none"}, "notes_on_the_results": {"notes": ["The conductivity isn't settled, since in displacements as large as thermal motion's at 600 K the cubic forces are 34.9% of the harmonic ones, and we trust force constants of the lattice at rest only up to 30%. The fitted force constants give no imaginary phonon.", "Its phonons' widths are on average 56.9% of their frequencies, counting none as over 100%, where we trust this perturbation theory only up to 8%. Without four-phonon scattering, whose calculated rates are unsure once they are so high, the mean width would be 26.1%. The solution itself came to 0.12 W/(m K), as a mean over directions. That and the figures below may be far off, and count as no values. In our tests, crystals that were too anharmonic mostly came out at 0.4 to 0.9 times their measured conductivities, but CuI at 4 times. The force constants were fitted to the forces in 86 randomly displaced supercells, with Born charges found by perturbation theory with r²SCAN.", "By direction, the solution came to 0.13 W/(m K) in the plane of a and b, and 0.10 along c.", "The heat capacity is 1.03 MJ/(m³ K). In displacements as large as classical thermal motion's, the cubic forces are 35% of the harmonic ones. The strongest bonds set that figure, which says little of a loosely held atom. Over all the modes, most of which carry little heat, the phonons' widths are on average 56.9% of their frequencies, and would be 26.1% without four-phonon scattering. Four-phonon collisions make 54% of the scattering of those that carry the heat.", "Half of the heat is carried by phonons below 26 cm⁻¹, and nine tenths below 175, in a spectrum that reaches 221 and whose widest gap runs from 82 to 112. Half is carried by free paths of over 0.26 nm, in modes that hold 4.9% of the heat capacity. Half is carried by phonons that are faster than 0.97 km/s, and half by those that live longer than 0.29 ps. These medians follow whichever modes still carry the heat, so more scattering can raise them.", "By frequency, in steps of 25 cm⁻¹ from zero, the shares of the heat are 49, 21, 11, 3, 2, 0, 5, 1 and 9%. By branch, counted from the lowest at each wavevector, the first 6 carry 20, 14, 10, 5, 8 and 6%, and the other 21 together 38%.", "These are the 8 modes with the largest shares of the heat on this mesh of 1,134 wavevectors, each with its number of equivalent wavevectors, its frequency, speed and lifetime, and their joint share: branch 1 at q = (1/9, 0, 0), ×4, 5 cm⁻¹, 1.1 km/s, 12 ps, 4.2%; branch 5 at q = (1/9, 1/9, 0), ×4, 14 cm⁻¹, 2.1 km/s, 1.8 ps, 2.0%; branch 2 at q = (1/9, 1/9, 0), ×4, 9 cm⁻¹, 1.3 km/s, 3.9 ps, 1.8%; branch 2 at q = (1/9, 0, 0), ×4, 6 cm⁻¹, 1.4 km/s, 2.8 ps, 1.6%; branch 1 at q = (2/9, 1/9, 1/7), ×16, 13 cm⁻¹, 1.3 km/s, 1.1 ps, 1.4%; branch 1 at q = (2/9, 1/9, 0), ×8, 13 cm⁻¹, 1.3 km/s, 2.0 ps, 1.3%; branch 1 at q = (1/9, 1/9, 1/7), ×8, 8 cm⁻¹, 1.2 km/s, 1.8 ps, 1.2%; branch 5 at q = (1/9, 0, 1/7), ×8, 14 cm⁻¹, 2.1 km/s, 0.40 ps, 0.9%. The modes nearest Γ also stand for the longer waves that the mesh misses, so their shares, and those of the lowest frequencies, depend on the mesh. The four-phonon rates are sampled at random, so the lifetime and share of a mode that is scattered mostly that way can be far off.", "It would be 45% higher without four-phonon scattering, the same with one isotope of each element, and the same by relaxation times, which treat every collision as resisting the flow. Tunnelling between modes gives 79% of it, or 0.10 W/(m K), which is left out of the shares of the heat above. In grains of 100 nm, whose walls scatter every phonon, it is 0.12 W/(m K), or 100% as much. That includes 0.10 W/(m K) of tunnelling, which was calculated again with the walls' scattering added to the modes' widths. Of the heat in those grains, tunnelling aside, half is carried below 26 cm⁻¹ and nine tenths below 175, and the lowest three branches carry 43%. With tunnelling, the conductivity within such a grain is 0.13 W/(m K) along a, 0.13 along b and 0.10 along c. Tunnelling isn't calculated again for the mean values without four-phonon scattering and with one isotope of each element, but is held at 0.10 W/(m K).", "By the fitted force constants, the lowest optical mode at Γ is 1 cm⁻¹, moving the atoms mostly perpendicular to c, with 100% of its kinetic energy on Br; and the lowest mode of the waves that double the cell, at the zone-boundary point q = (0, 0, 1), is 8 cm⁻¹, moving the atoms mostly perpendicular to c, with 100% of its kinetic energy on Br. Under 40 cm⁻¹ the fit can be off by tens of cm⁻¹, and can hide a weak instability. A mode can be low because its atoms are heavy, so these shares needn't show which atom is held most loosely.", "At 600 K its phonons are strongly damped. Heat then also shifts their frequencies, which is left out, and can change the value by a third or more.", "Its harmonic spectrum, by frozen waves, leaves it unsettled whether any mode is imaginary. The lowest came out at 3i cm⁻¹ at Γ.", "The remaining notes are on the crystal's structure and ground state.", "At its size, the gap in r²SCAN+rVV10 is typically 20 to 40% too narrow, by our tests, and can be under half the real one.", "Its Ce comes out tetravalent, with no moment, which is doubtful in a compound without N, O, F or Cl: in our tests Ce was trivalent in all 30 such compounds that had a gap and a measured structure, though most of their formulas ask for that. So the real crystal, if it exists, may have moments on Ce, and then a narrower gap or none, whatever the method's usual error."]}, "run_times": {"this_property": ["Drawing of randomly displaced supercells: 1 s on 4 vCPUs (AMD EPYC).", "r²SCAN+rVV10 single point, 78 runs: from 6 s (27 atoms, 2×2×2 k-mesh) to 44 s (45 atoms, 12 k-points) on 16 vCPUs, summing to 23 min.", "r²SCAN+rVV10 single point, 12 runs (27 atoms, 4 k-points): 27 to 35 s each on 4 vCPUs (Intel Xeon), summing to 6.0 min.", "r²SCAN DFPT permittivity and Born charges with their ground state (9 atoms, 75 k-points, 144-point k-mesh for the field's response in a reduced basis, 504-point k-mesh for the sum of the electric susceptibility): 2.6 min on 16 vCPUs (AMD EPYC).", "phono3py and FourPhonon, phonon Boltzmann transport with three-phonon scattering and randomly sampled four-phonon processes, after a fit of force constants to given forces (9 atoms, 1,134 three-phonon q-points): 3.6 min on 16 vCPUs (Intel Xeon).", "Together these used 8.1 vCPU-hours."]}}